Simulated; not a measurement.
{"formula": "Sr3Mn2GaO9", "space_group": "P-3m1", "property": "magnetocrystalline anisotropy and orbital moments", "method": {"name": "r²SCAN with spin–orbit coupling, by second variation with a local stand-in for r²SCAN's exchange–correlation kernel in the spins' response", "program": "dft", "known_error": "On 20 ferromagnetic metals in our tests, given their measured structures and orders, it had the measured easy direction for 15 and the anisotropy constant within a factor of two for 10, but another order can reverse its sign."}, "notes": ["These values belong to the calculated collinear order, which may well not be the real one, and another order would have others.", "The finest k-mesh has 2,304 points, with 101 empty bands and a smearing of 0.1 eV.", "An element's sites are numbered as they come in the structure.", "The remaining notes are on the crystal's structure and ground state.", "r²SCAN+U can choose the wrong magnetic order, or give one to a crystal that really has none."], "caution": "The crystal's structure or ground state is in some doubt; see the notes after the results.", "structure": {"cell": {"a": 5.424, "c": 6.65}, "sites": [["Sr", "1a", 0, 0, 0], ["Sr", "2d", "1/3", "2/3", 0.3326], ["Mn", "2d", "1/3", "2/3", 0.8304], ["Ga", "1b", 0, 0, 0.5], ["O", "3e", 0.5, 0, 0], ["O", "6i", 0.1698, 0.8302, 0.6715]], "relaxed_in": "r²SCAN+U (U = 1.7 eV on Mn)", "starting_structure": "a calculated one from the Alexandria database"}, "values": {"anisotropy_constant_MJ_per_m3": null}, "ground_state": {"method": "r²SCAN+U", "program": "dft", "energy_above_hull_meV_per_atom": 51, "magnetic_order": "ferromagnetic", "kind_of_order_is_decided_in_this_method": false}, "notes_on_the_results": {"notes": ["None of the figures below is given as a value, since it is an oxide or a halide that comes out as a metal, which is often false and then spoils the anisotropy.", "Spin–orbit coupling is added to the collinear state by second variation. In r²SCAN the spin moments within atomic spheres are Mn 2.39, O1 0.20, O2 0.13 μB. This calculation leaves out the U, so its moments and gap differ from the ground state's. The net spin moment gives μ₀M = 0.48 T.", "The easy axis comes out as c. Spins at right angles to it, along a, cost 0.0122 meV per magnetic atom more, so K = 0.0231 MJ/m³, to within about 0.0067 from the k-points and their smearing.", "Orbital moments within atomic spheres, in second variation, with the spins along c and then along a, and positive where parallel to the atom's spin: Mn −0.020 and −0.019; O1 0.002 and 0.002 μB.", "The remaining notes are on the crystal's structure and ground state.", "The magnetic order is undecided, since the lowest states are too close to rank with confidence.", "The ground state's Fermi level lies about 0.4 eV below a gap of about 0.4 eV, with 1 hole between them for every 15 atoms.", "The crystal comes out as a metal with its U, which suits insulators: a U favours moments, and an order of charges or orbitals that would open a gap can be missed."]}, "run_times": {"this_property": ["r²SCAN single point with force-theorem magnetic anisotropy, 2 runs (15 atoms, 288 k-points, spin-polarised): 33 s and 1.9 min (2,304-point k-mesh for the non-self-consistent bands) on 16 vCPUs (Intel Xeon).", "pymatgen, Ewald sums of magnetic dipoles: 1 s on 4 vCPUs (AMD EPYC).", "Together these used 38 vCPU-minutes."]}}